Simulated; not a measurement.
{"formula": "Pb5Zr3Ti2O15", "space_group": "Cmm2", "property": "refractive index and optical absorption", "method": {"name": "r²SCAN by independent particles, moved to HSE06's gap, without excitons, local fields, phonons or spin–orbit coupling", "program": "dft", "known_error": "In our tests on 54 crystals with direct gaps over 1.2 eV, it missed the refractive index measured below the gap by 3% on average, while Abbe numbers were about a quarter too high, and absorption near the edge was often only half the measured."}, "notes": ["If p, d or f levels of Pb form a band edge, spin–orbit coupling mixes them, which can brighten a weak or forbidden transition, though not one that parity forbids, and can shrink the spread between polarisations.", "The onsets share the error of HSE06's gap. In our tests on 25 oxides of early transition metals to which it gave 2 to 4 eV, HSE06 missed the measured gap, mostly an edge of absorption, by 0.4 eV on average, and was usually too wide.", "Coordinates of k are in the reciprocal axes of the conventional cell.", "The remaining notes are on the crystal's structure and ground state.", "The gap in r²SCAN is typically 20 to 30% too narrow, by our tests."], "caution": "Some of these results are doubtful; see the notes after them.", "values": {"refractive_index_at_long_wavelengths": 2.32, "electronic_permittivity": 5.36, "refractive_index_at_589_nm": 2.39, "refractive_index_at_589_nm_by_polarisation": {"along a": 2.4, "along b": 2.4, "along c": 2.39}, "birefringence_at_long_wavelengths": 0.008, "birefringence_at_589_nm": 0.012, "abbe_number": 23, "onset_of_direct_absorption_at_1_per_μm_eV": 4.21, "onset_above_band_gap_eV": 0.83, "onset_of_direct_absorption_at_10_per_μm_eV": 4.55, "direct_absorption_at_589_nm_per_μm": 0, "efficiency_of_an_ideal_solar_cell_0.5_μm_thick_by_direct_absorption_percent": 0.0}, "measured": ["Measured on PbZr0.6Ti0.4O3 (alloy, R3m): refractive index 2.45 (film, at 800 nm, ellipsometry)."], "structure": {"cell": {"a": 5.692, "b": 28.485, "c": 4.302}, "sites": [["Pb", "2a", 0, 0, 0], ["Pb", "4e", 0, 0.2032, 0.013], ["Pb", "4e", 0, 0.3966, 0.0047], ["Zr", "2b", 0, 0.5, 0.5669], ["Zr", "4e", 0, 0.1037, 0.5698], ["Ti", "4e", 0, 0.2977, 0.5634], ["O", "2b", 0, 0.5, 0.1097], ["O", "4c", 0.25, 0.25, 0.6584], ["O", "4e", 0, 0.1043, 0.1116], ["O", "4e", 0, 0.2967, 0.157], ["O", "8f", 0.2369, 0.3457, 0.6531], ["O", "8f", 0.2477, 0.0516, 0.6506]], "relaxed_in": "r²SCAN", "starting_structure": "a calculated one from the Materials Project"}, "ground_state": {"method": "r²SCAN", "program": "dft", "energy_above_hull_meV_per_atom": 31, "magnetic_order": "none"}, "notes_on_the_results": {"notes": ["Every transition is moved up by 0.90 eV, which makes the least direct gap 4.00 eV, as in HSE06. The band gap in HSE06 is 3.38 eV, and without phonons nothing is absorbed between the two.", "The transition across r²SCAN's least direct gap, at the zone-boundary point k = (0, 1, 0.5), is weak: its Kane energy 2|p|²/m is 0.46 eV, as a mean over polarisations (0.00 along a, 0.13 along b and 1.2 along c). That is summed over the 2 transitions within about 0.03 eV of the lowest. The first transition at that point whose mean Kane energy is 1 eV or more lies 0.58 eV higher.", "Some polarisation reaches 1 per μm at 4.13 eV, and at 4.28 eV all of them do, a spread of 0.15 eV. By axis, it is first reached at 4.22 eV along a, 4.28 eV along b and 4.13 eV along c.", "Up to 11 eV, the mean ε₂, smoothed, has a peak of 10 at 7.2 eV.", "Spin–orbit coupling, which is left out, narrows the least direct gap by 0.27 eV, and may move the onsets by as much.", "The remaining notes are on the crystal's structure and ground state.", "The crystal's relaxation began in space group Cm with 25 atoms in the primitive cell, and ended within 0.03 Å of the higher symmetry of space group Cmm2."]}, "run_times": {"this_property": ["HSE06 single point with band energies (25 atoms, 30 k-points, bands at 5 k-points): 75 s on 16 vCPUs (AMD EPYC).", "r²SCAN single point with independent-particle optics, 2 runs (25 atoms, 49 k-points): 2.1 min (1 k-point for the optics, 65 empty bands) and 50 min (100 empty bands) on 4 vCPUs (AMD EPYC).", "Together these used 3.8 vCPU-hours."]}}